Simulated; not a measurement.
{"formula": "K2Ca3Si3O10", "space_group": "P-1", "property": "spin–orbit splittings at the band edges", "method": {"name": "r²SCAN with spin–orbit coupling", "program": "dft", "known_error": "In our tests on 11 semiconductors with no atom heavier than tellurium, r²SCAN's split-off energies were typically 5% under the measured ones (in Carrier and Wei, arXiv:cond-mat/0403409), while its gaps are usually too narrow, and its spin splittings have had only one test against measurement (Sakano et al., arXiv:1205.3005)."}, "notes": ["The bands, and so the gap, were made self-consistent with spin–orbit coupling, with no atom moved.", "The crystal has an inversion, which with time reversal keeps every level twofold, so no band's spins are split.", "Coordinates of k are in the reciprocal axes of the conventional cell.", "The remaining notes are on the crystal's structure and ground state.", "The gap in r²SCAN is typically 20 to 30% too narrow, by our tests."], "values": {"r²SCAN_gap_without_the_coupling_eV": 4.83, "r²SCAN_gap_with_the_coupling_eV": 4.83, "valence_top_at": "zone-boundary point k = (0, 0.5, 0.5)", "conduction_bottom_at": "Γ", "valence_spin_splitting_meV": 0, "valence_spin_splitting_coefficient_α_eV_Å": 0, "conduction_spin_splitting_meV": 0, "conduction_spin_splitting_coefficient_α_eV_Å": 0}, "structure": {"cell": {"a": 5.665, "b": 7.389, "c": 11.895, "alpha": 85.73, "beta": 80.53, "gamma": 88.41}, "sites": [["K", "2i", 0.1687, 0.4411, 0.3507], ["K", "2i", 0.2788, 0.5401, 0.8749], ["Ca", "2i", 0.1727, 0.9713, 0.3609], ["Ca", "2i", 0.2093, 0.7447, 0.1251], ["Ca", "2i", 0.2695, 0.004, 0.8427], ["Si", "2i", 0.2469, 0.2292, 0.0796], ["Si", "2i", 0.3406, 0.3129, 0.6498], ["Si", "2i", 0.362, 0.7548, 0.59], ["O", "2i", 0.0812, 0.2386, 0.7042], ["O", "2i", 0.1069, 0.2165, 0.9697], ["O", "2i", 0.1199, 0.8316, 0.5499], ["O", "2i", 0.1295, 0.07, 0.1751], ["O", "2i", 0.2124, 0.4333, 0.125], ["O", "2i", 0.3248, 0.5369, 0.6355], ["O", "2i", 0.4198, 0.2454, 0.5208], ["O", "2i", 0.4641, 0.7503, 0.2693], ["O", "2i", 0.4665, 0.8113, 0.9604], ["O", "2i", 0.4646, 0.8536, 0.6863]], "relaxed_in": "r²SCAN", "starting_structure": "a calculated one from the Materials Project"}, "ground_state": {"method": "r²SCAN", "program": "dft", "energy_above_hull_meV_per_atom": 0, "magnetic_order": "none"}, "notes_on_the_results": {"notes": ["Without the coupling, neither edge is a threefold level that lies clear of the other bands, so no split-off energy is given."]}, "run_times": {"this_property": ["r²SCAN+SOC single point with band energies (36 atoms, 24 k-points, with a search for the band edges over many further k-points): 37 s on 16 vCPUs (AMD EPYC)."]}}